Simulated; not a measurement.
{"step": "Ru(PF3)5* → Ru(PF3)4* + PF3*", "covered_by": "H*, 12 in the cell, or 7.5 a nm²", "face": "Ru(0001)", "about": "Part of a network of reactions for the thermal atomic layer deposition of Ru on itself. The slab was cut from the crystal at rev-vdW-DF2's lattice (a = 2.711, c = 4.276 Å), and is 6.4 Å thick, with its lowest 50% of atoms held. In rev-vdW-DF2's tests of this slab with Cl, CO and an adatom, a finer k-mesh than the energies' moved an energy of adsorption by up to 0.01 eV (0.5%), a wider cell (where the site was the same) by 0.01 eV (0.6%), and more held layers by 0.07 eV (3.3%), where the percentages are of those energies' mean size.", "method": "Plane-wave PAW DFT in our DFT code. rev-vdW-DF2 made the structures and vibrations, from starts that learned potentials proposed, and r²SCAN+rVV10, optB88-vdW and RPBE are single points on those structures. optB88-vdW is close kin to rev-vdW-DF2, so their agreement shows little. RPBE has no dispersion, so it binds large fragments too weakly, to the slab and to each other. A star marks what is adsorbed. Energies are electronic, with no zero-point energy unless they say so. PET-MAD ran with D3 dispersion. The slab is Ru100, with its lowest 50 atoms held, in a cell of 1.59 nm² by 27.5 Å, with a dipole correction. Its k-mesh is 2×2 shifted for structures and 3×3 shifted for energies, which are extrapolated from a Gaussian smearing of 0.2 eV. Each energy had a search for lower electronic states. rev-vdW-DF2's also tested for a magnet, and the other methods have spin only where it found one. In a bond or a structure the slab's atoms are marked (s) and the layer's (l), and z is from the slab's highest atom under the layer alone. Atoms count as bonded within 1.22 times the sum of their covalent radii plus 0.1 Å, and hollows of different stacking aren't told apart. Wavenumbers are with the slab held still, so by the reduced mass the stretch of a bond to one of its atoms is too low, by up to about half where that atom is much the lighter. The layer is held still too, so the stretch of a heavy atom's bond to one of its light atoms can be several times too low. The layer's copies are spectators, and whatever the equation names is added to them. Every structure has that same count, which stay whole on the slab but are arranged anew, and its energy is taken against the layer alone, as its own search arranged it, which needn't be the lowest way. What is added can squeeze the spectators into the rest of a small cell, which can cost more than on a wide face at this coverage. Only a metal atom that is added, bare or in a complex, may bond to spectators, and not if one of its ligands is their like. Any other bond to one counts as another species, and so as another step. Whether such a layer would form, or last at a process's temperature, isn't tested here. Each reactant and product is at its lowest found, in a cell of its own with the whole layer. But Ru(PF3)5* was sought by landing the free molecule, so a lower form may lie behind a barrier. A path may pass through such a form, and the values still count from the given one.", "the_layer_alone_in_rev-vdW-DF2": {"copies_by_their_bonds": {"H to 3 Ru": 12}}, "search": "The learned potential PET-MAD began 18 scans and 40 guesses with the bonds half made, tried tops in 112 further arrangements of the spectators, and refined the lowest. DFT tried 2 of its lowest paths, and a lower one may exist. Moves between sites, of the spectators too, are taken to be faster than the step.", "known_errors": ["Against 15 barriers of small molecules on Ru, Rh, Ir and NiAl, derived from measurements (three are those of functionals that match molecular beams, one of them RPBE), the mean absolute error was 0.41 eV (46% of the mean size) in rev-vdW-DF2, 0.50 (55%) in r²SCAN+rVV10, 0.35 (39%) in optB88-vdW and 0.16 (18%) in RPBE. On average rev-vdW-DF2 put the 7 from the gas 0.56 eV (77%) too low, the 5 splittings on the surface 0.29 eV (31%) too low and the 3 recombinations 0.28 eV (22%) too high. In rev-vdW-DF2, 29 differences between them of over 0.2 eV (0.87 on average) were 58% off, and 86% had the right sign. So rev-vdW-DF2 missed our pass mark (0.2 eV and 25%, with differences under 50% off and 85% right in sign). RPBE met it. Trends between faces are barely tested. No measured case had a halogen, a precursor or a large ligand, or was on Mo or a silicide.", "In all 26 whole reactions that were checked against tabulated enthalpies (of metal halides, carbonyls and RuO₄), all four methods put the way from the gaseous precursor to the film too far uphill, by a mean 1.6 to 1.9 eV a molecule (47% to 57% of the mean size). Their spread doesn't show this error, and how it's shared among the steps is unknown.", "That check is of clean faces. Among spectators only two values were checked, water's binding among O on Ru and CO's barrier to burning among O on Rh (with 0.44 of a layer, against the measured 0.5), and the mean absolute error was 0.18 eV (20% of the mean size) in rev-vdW-DF2, 0.33 (37%) in r²SCAN+rVV10, 0.18 (21%) in optB88-vdW and 0.27 (30%) in RPBE. These are too few for a pass.", "A lower arrangement may exist. A fragment that is no step's reactant has seldom had such a start.", "Of 161 random states and tops on covered faces, a search twice as long from another seed found one lower by over 0.1 eV for 29 (18%), by 1.12 eV at most, and only a higher one for 25. It found one for 1 of the 2 that had none.", "In 14 random cases with no spin in the narrower cells, VASP's r²SCAN+rVV10 gave the saddles' heights over their two ends within 0.008 eV of this program's on average (1.0% of their mean size), and 0.04 eV at worst."], "outcome": "In DFT a rough band between a minimum of the reactants and one of the products showed no saddle above both, so the top is the highest minimum on it.", "top_above_the_reactants_eV": {"covered": {"r²SCAN+rVV10": 0.92, "optB88-vdW": 1.09, "RPBE": 2.53}, "clean": {"rev-vdW-DF2": 0.44, "r²SCAN+rVV10": 0.15, "optB88-vdW": 0.4, "RPBE": 1.64}}, "top_above_the_free_molecule_eV": {"covered": {"r²SCAN+rVV10": 0.1, "optB88-vdW": 0.27, "RPBE": 2.86, "signs": "agree"}, "clean": {"rev-vdW-DF2": -0.07, "optB88-vdW": -0.34, "RPBE": 2.06}}, "rise_of_the_top_from_the_clean_face_eV": {"r²SCAN+rVV10": 0.74, "optB88-vdW": 0.61, "RPBE": 0.8, "signs": "agree"}, "rates": {"about": "By transition-state theory, at kT/h over the highest in free energy of the top and the two sides, with no tunnelling, diffusion or count of equivalent paths. Where two fragments meet, a constant is per site, and is to be multiplied by both coverages. The adsorbate's atoms vibrate harmonically on a rigid slab, with imaginary modes and those under 50 cm⁻¹ raised to that, which understates the entropy of what is loosely bound. They leave out the layer's own vibrations and the entropy of its arrangements. The products apart have no energy here, so no rise to them is counted.", "°C": [200, 300, 400], "forward": {"rev-vdW-DF2_zero_point_change_to_the_top_eV": -0.01, "rev-vdW-DF2_prefactor_over_the_top_at_300_°C_per_s": "2.0e+11", "log10_rate_constant_per_s": {"rev-vdW-DF2": [-0.8, 1.3, 2.9], "r²SCAN+rVV10": [1.5, 3.3, 4.5], "optB88-vdW": [-0.3, 1.8, 3.3], "RPBE": [-15.6, -10.8, -7.5], "range": [17.1, 14.1, 12.0], "range_without_RPBE": [2.3, 2.0, 1.6]}}, "from_the_gas": {"about": "Of an ideal gas that is trapped at every collision, and then either leaves or takes this step, on 15 sites a nm². It assumes a free way to where the path begins, which may be a ready hole in the layer, so the real chance may be orders of magnitude lower.", "collisions_per_site_and_s_at_10_Pa": [3500.0, 3200.0, 2900.0], "log10_chance_per_collision_if_the_way_in_is_free": {"rev-vdW-DF2": [-13.2, -11.8, -10.9], "r²SCAN+rVV10": [-8.2, -7.7, -7.4], "optB88-vdW": [-9.9, -9.2, -8.6], "RPBE": [-37.5, -31.9, -28.0], "range": [29.3, 24.2, 20.6], "range_without_RPBE": [5.0, 4.1, 3.5]}}}, "in_rev-vdW-DF2": {"apart": {"Ru(PF3)5*": "no bond to the slab"}, "along_the_path": {"before": {"eV_against_the_top_on_the_structures_mesh": 0.0, "parting_Ru1–P3_Å": 2.41, "bonded": "F to 1 Ru; P to 1 Ru"}, "top": {"eV_against_the_top_on_the_structures_mesh": 0.0, "parting_Ru1–P3_Å": 2.41, "bonded": "F to 1 Ru; P to 1 Ru"}, "after": {"eV_against_the_top_on_the_structures_mesh": -1.44, "parting_Ru1–P3_Å": 4.7, "bonded": "P to 1 Ru; Ru to a spectator's H (×2)"}}, "at_the_top": {"bonds_to_the_slab_Å": {"F2–Ru(s)": [2.29], "P3–Ru(s)": [2.43]}, "own_bonds_Å": {"Ru1–P3": 2.41, "F2–P3": 1.68, "P3–F4": 1.64, "P3–F5": 1.69, "Ru1–P7": 2.26, "F6–P7": 1.57, "P7–F8": 1.57, "P7–F9": 1.57, "Ru1–P11": 2.31, "F10–P11": 1.58, "P11–F12": 1.57, "P11–F13": 1.57, "Ru1–P15": 2.29, "F14–P15": 1.58, "P15–F16": 1.56, "P15–F17": 1.56, "Ru1–P19": 2.3, "F18–P19": 1.58, "P19–F20": 1.56, "P19–F21": 1.56}, "bader_charge_e": -0.11, "bader_charges_e": {"Ru1": 0.12, "F2": -0.78, "P3": 1.9, "F4": -0.79, "F5": -0.78, "F6": -0.78, "P7": 2.49, "F8": -0.78, "F9": -0.78, "F10": -0.79, "P11": 2.38, "F12": -0.8, "F13": -0.8, "F14": -0.79, "P15": 2.42, "F16": -0.8, "F17": -0.79, "F18": -0.79, "P19": 2.41, "F20": -0.8, "F21": -0.79}, "work_function_eV": {"the_layer_alone": 5.31, "with_it": 4.93}, "wavenumbers_cm-1": "18 24 31 45 48 53 54 64 68 78 84 94 99 103 109 121 132 141 162 163 166 185 188 190 193 197 201 206 211 215 276 279 284 310 333 336 360 362 371 373 379 394 453 469 474 481 501 507 539 598 677 800 805 806 821 834 846 848 863 871 875 881 885", "to_the_nearest_spectators_Å": ["F20–H(l) 2.42", "Ru1–H(l) 2.56", "F4–H(l) 2.58"]}}, "notes": ["On the clean face, the saddle's mode hardly changes the reacting Ru–P distance, so it's mainly another motion, such as a turn, a slide or an approach to the slab.", "In RPBE the reactant lies above the free molecule at this structure, so barriers and rates from that state mean little there."], "run_times": ["a search for a fragment's layers with the learned potential PET-MAD (138 atoms): 2,236 s on 16 vCPUs (AMD EPYC).", "anneals by molecular dynamics, and relaxations with a learned potential, and not DFT (112 atoms): 96 s on one shared H100.", "relaxations with a learned potential, and not DFT (112 atoms): 1 s on one shared H100.", "rev-vdW-DF2 relaxation of a slab in our DFT code, 4 runs (112 atoms): 59 to 76 s each on 16 vCPUs (AMD EPYC).", "rev-vdW-DF2 single point on a slab in our DFT code, with a search for lower electronic states, 4 runs (112 to 133 atoms): 43 to 2,226 s each on 16 vCPUs (AMD EPYC, Intel Xeon).", "a search for a fragment's poses with the learned potential PET-MAD (121 atoms): 1,424 s on 16 vCPUs (AMD EPYC).", "a search for a step's saddles with the learned potential PET-MAD, 2 runs (121 to 133 atoms): 2,306 to 6,279 s each on 16 vCPUs (AMD EPYC, Intel Xeon).", "a search for a fragment's poses among spectators with the learned potential PET-MAD (133 atoms): 958 s on 16 vCPUs (Intel Xeon).", "rev-vdW-DF2 search for a saddle and its ends in our DFT code, with the learned potential PET-MAD choosing the steps (133 atoms): 7,805 s on 16 vCPUs (Intel Xeon).", "r²SCAN+rVV10 single point on a slab in our DFT code, with a search for lower electronic states, 2 runs (112 to 133 atoms): 320 to 648 s each on 16 vCPUs (AMD EPYC, Intel Xeon).", "optB88-vdW single point on a slab in our DFT code, with a search for lower electronic states, 2 runs (112 to 133 atoms): 93 to 149 s each on 16 vCPUs (AMD EPYC).", "RPBE single point on a slab in our DFT code, with a search for lower electronic states, 2 runs (112 to 133 atoms): 63 to 304 s each on 16 vCPUs (AMD EPYC, Intel Xeon).", "rev-vdW-DF2 force constants of an adsorbate by finite differences in our DFT code, 4 runs (133 atoms): 1,090 to 1,837 s each on 16 vCPUs (AMD EPYC, Intel Xeon)."]}